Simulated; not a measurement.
{"formula": "SnP", "space_group": "I4mm", "property": "surface energy and work function", "of": {"face": "(0 0 1)", "terminations": ["P, with Sn at 0.44 Å beneath it as cut", "Sn, with P at 0.44 Å beneath it as cut"]}, "method": {"name": "r²SCAN on a slab", "program": "dft", "known_error": "In our r²SCAN tests, work functions were 0.2 eV too low on average and up to 0.7 (37 faces of 16 crystals), and five elements' mean surface energies within 21% of measurement; compounds' are untested."}, "notes": ["The surface stress is rough: in our test on one face of a metal, it went from 0.8 to 1.9 N/m with the mesh and the thickness.", "The cut breaks 6.8 Sn–P (2.61 Å) bonds per nm², for the two new faces together.", "The slab's two sides differ, so its energy and stress are their means, and any pair of numbers is in the order of the terminations.", "The slab is bare and stoichiometric. A learned potential (PET-OMat) chose its cut and starting positions, from which r²SCAN relaxed it, with its middle held. A reconstruction may have been missed, and no other thickness was tried.", "The values leave out spin–orbit coupling.", "The remaining notes are on the crystal's structure and ground state.", "The measured crystal that matches it was made under high pressure, and may be only metastable at normal pressure.", "A real form can lie above another if it is made at high pressure or temperature. DFT can also misrank two forms, as r²SCAN puts rutile above anatase, and hcp Co above bcc."], "caution": "The crystal's structure or ground state is in some doubt; see the notes after the results.", "structure": {"cell": {"a": 3.835, "c": 6.093}, "sites": [["Sn", "2a", 0, 0, 0], ["P", "2a", 0, 0, 0.4282]], "relaxed_in": "r²SCAN", "starting_structure": "a measured one from the Crystallography Open Database", "slab": {"atoms": 10, "thickness_A": 15.2, "surface_cell": {"a": 3.83, "b": 3.83, "gamma": 90.0}}}, "values": {"mean_surface_energy_J_per_m2": 0.66, "work_function_eV": [4.45, 3.99], "mean_tensile_surface_stress_averaged_over_directions_N_per_m": -1.9, "outer_atoms_move_out_from_slab_middle_A": [{"P": -0.57}, {"Sn": -0.66}]}, "ground_state": {"method": "r²SCAN", "program": "dft", "energy_above_hull_meV_per_atom": 41, "magnetic_order": "none"}, "notes_on_the_results": {"notes": ["The remaining notes are on the crystal's structure and ground state.", "The crystal lies 41 meV per atom above another structure of this formula, one from our own calculations in space group P-3."]}, "run_times": {"this_property": ["The learned potential PET-OMat, first guess at the structure, which DFT may not use (2 atoms): 10 s on 4 vCPUs (AMD EPYC).", "The learned potential PET-OMat, screening and relaxations of candidate slabs, 3 runs (at most 112 atoms): from 16 s (1 face) to 84 s (12 faces) on 16 vCPUs, summing to 2.1 min.", "r²SCAN relaxation in a fixed cell, 3 runs (cell with vacuum, 4 steps): from 11 s (10 atoms, 100 k-points) to 15 s (12 atoms, 81 k-points) on 16 vCPUs (AMD EPYC), summing to 41 s.", "r²SCAN single point, 2 runs (cell with vacuum): 16 s (10 atoms, 225 k-points) and 20 s (12 atoms, 196 k-points) on 16 vCPUs (AMD EPYC).", "r²SCAN single point, 4 runs: from 29 s (10 atoms, 225 k-points, cell with vacuum) to 63 s (2 atoms, 4,500 k-points) on 4 vCPUs (AMD EPYC), summing to 2.9 min.", "Together these used 66 vCPU-minutes.", "These runs were for 3 cuts of its faces together."]}}